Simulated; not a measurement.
{"reaction": "FeI → Fe + I", "what": "Loss of I from iron monoiodide as a radical, in the gas", "about": "Each species is calculated as one uncharged molecule in vacuum, in its lowest form found, whatever its form in a real solid, liquid or vapour. Molecules are chosen to fill series, and some have never been made.", "series": ["Loss of I from MI as a radical, in the gas", "Loss of X from FeX as a radical, in the gas", "Loss of I from FeIₙ as a radical, in the gas"], "method": {"program": "The DFT code, in Gaussian basis sets, with all electrons and scalar relativity (X2C).", "structures": "Shapes, conformers and spins were searched with the learned potential OrbMol-v2. The lowest few of each spin were then relaxed in PBE0-D3(BJ), which also gave the harmonic vibrations. That used x2c-TZVPPall on C and H, and the energies' basis on other atoms.", "energies": "Single points on those structures, each with a search for lower electronic states, in x2c-TZVPPall (quadruple zeta from K on) with added diffuse functions, and with no counterpoise correction. Open shells are unrestricted, and so is a singlet where that lowers it. Each species has the spin that is lowest in ωB97M-V, which is the main method. ωB97M(2) is a double hybrid. Its second-order term can fail badly for a partly filled d shell, above all in the first row.", "CCSD(T)": "On restricted Hartree–Fock orbitals, in x2c-TZVPPall, plus MP2's change on going to x2c-QZVPPall with added diffuse functions. Hf to Hg instead have cc-pwCVTZ-PP and cc-pwCVQZ-PP, with core potentials. The valence is correlated, with any shells just under it, and the rest is frozen. It isn't extrapolated to a complete basis.", "thermal_terms": "An ideal gas at 1 bar, of rigid rotors with PBE0-D3(BJ)'s unscaled harmonic vibrations. The entropy of modes under about 100 cm⁻¹ is damped by Grimme's formula. Only one conformer counts, so entropies and free energies of floppy molecules are rough. All the methods share these terms, and the spin–orbit shift.", "charges_and_bond_orders": "Intrinsic charges and spin populations come from the DFT code's own form of intrinsic atomic orbitals, and bond orders are Wiberg–Mayer indices in similar orbitals.", "spin_orbit_coupling": "Only degenerate radicals' first-order lowering is counted, from their PBE0 orbitals, or for a free atom from the DFT code's built-in PBE atom."}, "check_against_measurements": "On 30 measured transition metals' bond enthalpies (nearly all to F, Cl or methyl, and none of them to Zr or Hf), ωB97M-V is off by a mean of 18 kJ/mol (4.8%), and passes the marks that were set beforehand. Its changes between like molecules are 23% off, and 47 of the 49 clear ones have the right sign. The other methods' mean errors are PBE0-D3(BJ) 3.7%, r²SCAN-D4 6.2%, ωB97M(2) 5.3%, CCSD(T) 3.8% on 25. CCSD(T)'s leaves out 1 case with a free Cu atom or opposed spins, withheld by a rule made after this check showed that such values can be far off.", "check_of_the_search": "Of 139 random reactions that were searched again, with 2.5 times the effort and other random starts, 0 of 263 species and 2 of 32 saddles came out over 4 kJ/mol lower. The largest fall in a barrier was 41 kJ/mol (13%). The reaction enthalpies moved by a mean of 0.1 kJ/mol (0.04%). That leaves out 1 whose repeat hadn't ended.", "doubts": ["Some of these results are doubtful; see the notes after them."], "products_less_reactants": {"enthalpy_at_298_K_kJ_per_mol": {"ωB97M-V": 210.7, "PBE0-D3(BJ)": 224.8, "r²SCAN-D4": 246.5, "ωB97M(2)": 227.8, "CCSD(T)": 172.8}, "agreement": "The 5 values agree on its sign. They span 74 kJ/mol, or 35% of ωB97M-V's.", "its_parts_kJ_per_mol": {"ωB97M-V electronic energy": 242.5, "spin–orbit shift": -32.2, "PBE0-D3(BJ) zero-point energy": -1.5, "heating to 298 K": 1.9}, "PBE0-D3(BJ)_entropy_at_298_K_J_per_mol_K": 93, "ωB97M-V_Gibbs_energy_at_1_bar_kJ_per_mol": {"298 K": 183, "500 K": 164, "700 K": 144}, "D3(BJ)_dispersion's_part_of_PBE0's_value_kJ_per_mol": 3.7}, "the_broken_bond_in_PBE0-D3(BJ)": {"ligand": "I", "distances_Å": {"Fe–I": 2.43}, "bond_order": 0.87, "relaxed_force_constant_N_per_m": 152, "ligand's_intrinsic_charge_e": -0.49, "ligand's_Bader_charge_e": -0.49, "electronic_energy_to_part_the_unrelaxed_fragments_kJ_per_mol": 254, "their_relaxation_afterwards_kJ_per_mol": {"the rest": 0, "the ligand": 0}}, "ceilings_on_the_rate": {"method": "A rough ceiling, as no path was searched: the equilibrium constant, times the rate at which the two products would rejoin if every collision of hard spheres 5 Å across did so, and at most kT/h. A barrier to rejoining, a change of spin or the need to line up makes the real rate lower, perhaps by powers of ten. It's the forward rate alone, in the high-pressure limit, so a small molecule at a reactor's pressure can be far slower, and a surface far faster. The rates aren't checked against measurements, and an error of 10 kJ/mol changes one 8-fold at 300 °C. The methods share their entropies, whose error can be tenfold too, and isn't in the spread.", "200 °C": {"log10_of_the_rate_per_s": {"ωB97M-V": -8.6, "PBE0-D3(BJ)": -10.1, "r²SCAN-D4": -12.5, "ωB97M(2)": -10.5, "CCSD(T)": -4.4}, "spread_across_methods_in_powers_of_ten": 8.1, "in_ωB97M-V": {"set_by": "the products' parting", "ΔH_kJ_per_mol": 212, "log10_of_the_prefactor_of_exp(−ΔH/RT)_per_s": 14.8}}, "300 °C": {"log10_of_the_rate_per_s": {"ωB97M-V": -4.5, "PBE0-D3(BJ)": -5.8, "r²SCAN-D4": -7.8, "ωB97M(2)": -6.1, "CCSD(T)": -1.1}, "spread_across_methods_in_powers_of_ten": 6.7, "in_ωB97M-V": {"set_by": "the products' parting", "ΔH_kJ_per_mol": 212, "log10_of_the_prefactor_of_exp(−ΔH/RT)_per_s": 14.8}}, "400 °C": {"log10_of_the_rate_per_s": {"ωB97M-V": -1.7, "PBE0-D3(BJ)": -2.8, "r²SCAN-D4": -4.5, "ωB97M(2)": -3.0, "CCSD(T)": 1.2}, "spread_across_methods_in_powers_of_ten": 5.7, "in_ωB97M-V": {"set_by": "the products' parting", "ΔH_kJ_per_mol": 213, "log10_of_the_prefactor_of_exp(−ΔH/RT)_per_s": 14.8}}}, "species": [{"species": "FeI", "name": "iron monoiodide", "formula": "FeI", "spin": "quartet", "⟨S²⟩_in_ωB97M-V": 3.918, "spins_tried": ["doublet", "quartet", "sextet"], "electronic_energies_of_other_low_spins_over_this_one_kJ_per_mol": {"sextet": {"ωB97M-V": 25.1, "PBE0-D3(BJ)": -8.4, "r²SCAN-D4": -0.9, "ωB97M(2)": 9.7}}, "starts_relaxed": {"by the learned potential": 26, "by DFT, until clearly higher": 3}, "in_PBE0-D3(BJ)": {"bonds_to_the_centre": [{"ligand": "I", "count": 1, "distances_Å": {"Fe–I": 2.43}, "bond_order": 0.87, "relaxed_force_constant_N_per_m": 152, "ligand's_intrinsic_charge_e": -0.49}], "centre's_charge_e": {"intrinsic": 0.49, "Bader": 0.49}, "centre's_intrinsic_spin_population": 2.96, "dipole_moment_D": 4.43, "highest_filled_level_eV": -5.54, "orbital_gap_eV": 2.39, "zero_point_energy_kJ_per_mol": 1.5, "entropy_at_298_K_J_per_mol_K": 268, "strongest_harmonic_infrared_bands_[cm⁻¹,km/mol]": [[258, 7]], "atoms_Å": "Fe 0.000 0.000 0.000; I 0.517 0.845 2.219"}}, {"species": "Fe", "name": "iron atom", "formula": "Fe", "spin": "quintet", "⟨S²⟩_in_ωB97M-V": 6.007, "spins_tried": ["singlet", "triplet", "quintet"], "in_PBE0-D3(BJ)": {"centre's_intrinsic_spin_population": 4.0, "dipole_moment_D": 0.0, "highest_filled_level_eV": -5.48, "orbital_gap_eV": 3.01, "zero_point_energy_kJ_per_mol": 0.0, "entropy_at_298_K_J_per_mol_K": 180, "atoms_Å": "Fe 0.000 0.000 0.000"}}, {"species": "I", "name": "iodine atom", "formula": "I", "smiles": "[I]", "spin": "doublet", "⟨S²⟩_in_ωB97M-V": 0.753}], "notes_on_the_results": {"doubts": ["ωB97M-V's reaction energy is 38 kJ/mol above CCSD(T)'s 205 (both electronic), so the main value is unsure.", "The methods disagree on the spin of FeI: the sextet is lower in PBE0-D3(BJ). Every value is for the quartet.", "CCSD(T) is unsure for FeI, whose T1 diagnostic is 0.091."]}, "run_times": ["search over shapes, conformers and spins, with the learned potential OrbMol-v2 (2 atoms): 11 s on 4 vCPUs (AMD EPYC).", "PBE0-D3(BJ) relaxations and vibrations, in the DFT code, 3 runs (1 to 2 atoms): 6 to 362 s each on 4 vCPUs (AMD EPYC).", "single points in four functionals, with PBE0's charges and bond orders, in the DFT code, 4 runs (1 to 2 atoms): 7 to 195 s each on 4 vCPUs (AMD EPYC).", "PBE0 single points without and with spin–orbit coupling, in the DFT code, 3 runs (1 to 2 atoms): 4 to 88 s each on 4 vCPUs (AMD EPYC).", "CCSD(T) in a triple-zeta basis, and MP2 in a quadruple-zeta one, in the DFT code, 3 runs (1 to 2 atoms): 5 to 143 s each on 4 vCPUs (AMD EPYC).", "PBE0-D3(BJ) single points of the two unrelaxed fragments, in the DFT code (1 atoms): 10 s on 4 vCPUs (AMD EPYC)."]}